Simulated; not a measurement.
{"formula": "Sr8MgPt2", "space_group": "C2/m", "property": "Bader charges", "method": {"name": "r²SCAN, with Bader's analysis of the density", "program": "our DFT code", "known_error": "In our tests on over 100 crystals, our DFT code's and VASP's mean charges of an element differed by 0.01 e in the median, and by about 0.3 e at most, in perchlorates, where our DFT code's match a calculation with all the electrons."}, "notes": ["Sites are numbered by element in the order of the structure's list, and are given only where an element's atoms differ by 0.05 e or more.", "A Bader charge is not an oxidation state: in a salt it's usually smaller, and in an alloy it also counts how the atoms share the space.", "Our own script averages the atoms' charges, and gives any maximum of the density on a bond between two like atoms of a non-metal or metalloid to those atoms.", "Electrons between the atoms, as in an electride, count as an atom's unless the density has a maximum there.", "The values leave out spin–orbit coupling."], "values": {"mean_charges_e": {"Sr": 0.97, "Mg": -2.16, "Pt": -2.82}, "charges_of_unlike_sites_e": {"Sr1": 1.01, "Sr2": 0.91, "Sr3": 0.99}, "mean_basin_volumes_Å3": {"Sr": 29.9, "Mg": 75.6, "Pt": 57.5}}, "structure": {"cell": {"a": 9.77, "b": 14.376, "c": 6.244, "beta": 101.67}, "sites": [["Sr", "4g", 0, 0.2524, 0], ["Sr", "4i", 0.3848, 0, 0.2165], ["Sr", "8j", 0.1952, 0.1365, 0.5834], ["Mg", "2a", 0, 0, 0], ["Pt", "4h", 0, 0.3146, 0.5]], "relaxed_in": "r²SCAN", "starting_structure": "a calculated one from the Alexandria database"}, "ground_state": {"method": "r²SCAN", "program": "our DFT code", "energy_above_hull_meV_per_atom": 87, "magnetic_order": "none"}, "run_times": {"this_property": ["Our DFT code, r²SCAN single point with Bader charges (11 atoms, 216 k-points): 21 s on 16 vCPUs (Intel Xeon)."]}}